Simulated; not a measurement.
{"formula": "Bi2Se3", "space_group": "C2/m", "property": "point defect", "of": {"defect": "Mg on Bi's site", "site": ["Bi", "4i", 0.2331, 0, 0.6989]}, "method": {"name": "r²SCAN+rVV10 supercell at one k-point, searched from several starting structures in PBEsol, corrected for its size, and set against HSE06's band edges", "program": "VASP 6.6.1, with our DFT code for the band edges and the permittivity, and pydefect 0.10.1 for the correction", "known_error": "Twenty-four acceptors' levels were 0.26 eV from measured ones on average, and mostly too deep; formation energies were 0.5 eV off for Schottky and Frenkel pairs, nearly all in halides, and a like calculation of neutral oxygen vacancies was 0.8 eV off."}, "notes": ["The remaining notes are on the crystal's structure and ground state.", "The ground state's two gaps alone don't show whether spin–orbit coupling has inverted the bands.", "Without spin–orbit coupling, the gap in r²SCAN+rVV10 of a compound of Pb, Bi or Po can be far wider than the real one, as it is in PbTe and Bi₂Te₃.", "With spin–orbit coupling a gap in r²SCAN+rVV10 is usually too narrow, unless the bands are inverted, so it needn't be nearer the real one than the gap without."], "caution": "Some of these results are doubtful; see the notes after them.", "values": {"host_band_gap_eV": 0.84, "stable_charges": [1, -1], "transition_levels": [{"charges": "+1/-1", "above_valence_band_eV": 0.56, "below_conduction_band_eV": 0.28}], "formation_energy_with_fermi_level_at_valence_band_top_eV": {"+1": -0.01, "-1": 1.11}, "formation_energy_with_fermi_level_in_mid_gap_eV": 0.41, "growth_for_these_energies": {"favours_the_defect": "most", "chemical_potentials_from_elements_at_0_K_eV": {"Mg": -2.73, "Bi": -0.62}, "in_equilibrium_with": ["solid BiSe₂ from the Materials Project", "solid MgSe from the Materials Project"]}}, "structure": {"cell": {"a": 14.923, "b": 4.044, "c": 9.557, "beta": 93.8}, "sites": [["Bi", "4i", 0.0217, 0, 0.2916], ["Bi", "4i", 0.2331, 0, 0.6989], ["Se", "4i", 0.1705, 0, 0.1391], ["Se", "4i", 0.3597, 0, 0.5049], ["Se", "4i", 0.4323, 0, 0.1439]], "relaxed_in": "r²SCAN+rVV10", "starting_structure": "a calculated one from the Materials Cloud three-dimensional crystals database, as copied in the data set Massive Atomic Diversity"}, "ground_state": {"method": "r²SCAN+rVV10", "program": "our DFT code", "energy_above_hull_meV_per_atom": 62, "magnetic_order": "none"}, "notes_on_the_results": {"notes": ["Charges from +1 to −1 were calculated, in a supercell of 50 atoms whose images lie 9.6 Å apart. There, at one mean-value k-point, away from Γ, VASP relaxed eight defect structures with PBEsol, and then, with r²SCAN+rVV10, the best at each charge that the defect held. A relaxation stops, often at its first step in the second functional, once it is predicted to gain under 4 meV more in the first or 8 meV in the second, and that gain is counted. One that runs out of steps may have up to 50 meV left. The size correction (after Kumagai and Oba) uses a static permittivity of 14 to 81 by axis. Of two sites it is on the one that is lowest at a charge of −1, by 0.05 eV in PBEsol. Its other charges were started only there, and on another site its levels may differ.", "Aligned by the mean electrostatic potential, HSE06's valence-band top lies 0.17 eV below r²SCAN+rVV10's, and its conduction-band bottom 0.09 eV above r²SCAN+rVV10's, whose gap is 0.59 eV with the supercell's settings. These values leave out spin–orbit coupling, which narrows the ground state's gap by 0.23 eV. Unless it is said below, a deep level stays put while those edges move, so its depth changes by that edge's shift.", "The level (+1/−1) takes more than one electron at once (negative U), and there the charge 0 lies 0.28 eV higher by a hydrogen-like estimate.", "At a charge of −1, it has 5 Se at 2.58 to 2.80 Å, where Bi had 5 Se at 2.73 to 3.07 Å, and lies 0.5 Å off the site. At a charge of +1, it has 5 Se at 2.68 to 2.75 Å, where Bi had 5 Se at 2.73 to 3.07 Å, and lies 0.7 Å off the site.", "With the Fermi level less than 0.01 eV above the valence-band top its energy is below zero, so it would form until it had pushed the Fermi level back.", "Places off the site weren't searched at a charge of −1, and so small an ion may lie lower at one. Only the nearest neighbours are listed, so longer bonds may be left out.", "The remaining notes are on the crystal's structure and ground state.", "The crystal lies 62 meV per atom above another structure of this formula, a measured one (COD 9011965) in space group R-3m."]}, "run_times": {"this_property": ["Our DFT code, r²SCAN single point, 2 runs (10 atoms): 9 s (40 k-points) and 14 s (144 k-points) on 4 vCPUs (AMD EPYC).", "Our DFT code, r²SCAN single point with band energies (10 atoms, 96 k-points, bands at 140 k-points): 14 s on 16 vCPUs (AMD EPYC).", "Our DFT code, r²SCAN single point with band energies, 5 runs (10 atoms): from 15 s (81 k-points, bands at 4 k-points) to 21 s (96 k-points, bands at 39 k-points) on 4 vCPUs (AMD EPYC), summing to 87 s.", "Our DFT code, HSE06 single point with band energies (10 atoms, 60 k-points, bands at 6 k-points): 3.0 min on 16 vCPUs (AMD EPYC).", "Our DFT code, r²SCAN DFPT Γ-point phonons, permittivity and Born charges with their ground state (10 atoms, 144 k-points, further k-points of its own for the field's response): 2.1 min on 16 vCPUs (AMD EPYC).", "pydefect, finite-size charge corrections, 7 runs: 2 to 3 s each on 4 vCPUs, summing to 15 s.", "Its runs, timed or not, include those on the perfect crystal, and any on an element, but not those behind its hull of competing phases."]}}